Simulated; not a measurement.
{"formula": "RbCr2SnO8", "space_group": "C2/m", "property": "orbital make-up of the electronic states", "method": {"name": "r²SCAN+U (U = 1 eV on Cr), with Löwdin's projections of the states", "program": "our DFT code", "known_error": "In our tests on eleven compounds of Cr to Ni, VASP's U, which acts on other orbitals than our DFT code's, gave the d states 1 to 9 points more of the valence edge, in one made the lowest empty state another band's, and moved the d states' centre up by up to 0.4 eV and the anion's p down by up to 0.6 in the five where those were compared, while another choice of orbitals often changes a share by 10 to 60% of itself."}, "notes": ["Our DFT code projects the states on free atoms' orbitals, made orthogonal by Löwdin's method, and our own script averages over energy, so counts and shares are approximate.", "A shell's centre is the mean energy of the middle 80% of its filled states, over all its element's atoms, and its marks are the means around their 10% and 90% points. Its count includes its share of the bonds, so a formally empty shell has one too.", "What a shell has below the lowest energy that is counted, as in the 2s bands of N, O and F, is left out, so its count can be short.", "Energies are from the Fermi level, and states are counted down to −12 eV, or −17 for Rb 4p and Sn 5s. A shell may have gaps between its marks, so its centre is a mean and needn't be a level. Weight in a distant band can pull a mark far out, and the centre too.", "The U lowers the filled states of the shell that it acts on and raises the empty ones, so these figures depend on its size.", "Densities of states are of both spins, and are converged to about 5%, except beside narrow peaks and in dips. Those at the Fermi level are averaged over about 0.1 eV, so beside a steep edge they take in its tail.", "The empty d shell of Rb isn't projected on, though those of Ca, Sr and Ba are. So the other atoms' figures take in part of that weight, and can read up to about a fifth higher than they would beside one of those three.", "The rest of the states lies in shells that aren't named, such as most elements' outer s, or in no orbital, as between the atoms. Most metals' empty p shells aren't projected on, so their neighbours' counts and shares take in part of that weight.", "These states are calculated without spin–orbit coupling, which would split Rb 4p and Sn 5p.", "The remaining notes are on the crystal's structure and ground state.", "r²SCAN+U can choose the wrong magnetic order, or give one to a crystal that really has none."], "caution": "The crystal's structure or ground state is in some doubt; see the notes after the results.", "structure": {"cell": {"a": 8.681, "b": 5.611, "c": 8.174, "beta": 96.79}, "sites": [["Rb", "2a", 0, 0, 0], ["Cr", "4i", 0.3827, 0, 0.7021], ["Sn", "2c", 0, 0, 0.5], ["O", "4i", 0.2361, 0, 0.5484], ["O", "4i", 0.3186, 0, 0.8772], ["O", "8j", 0.0102, 0.2513, 0.3183]], "relaxed_in": "r²SCAN+U (U = 1 eV on Cr)", "starting_structure": "a calculated one from the Alexandria database"}, "values": {"filled_shells": {"Rb 4p": {"electrons_per_atom": 6.0, "centre_eV": -10.37, "lower_mark_eV": -10.4, "upper_mark_eV": -10.3}, "Cr 3d": {"electrons_per_atom": 3.9, "centre_eV": -5.66, "lower_mark_eV": -7.0, "upper_mark_eV": -3.2}, "Sn 5s": {"electrons_per_atom": 0.6, "centre_eV": -8.86, "lower_mark_eV": -9.1, "upper_mark_eV": -5.0}, "Sn 5p": {"electrons_per_atom": 0.8, "centre_eV": -6.6, "lower_mark_eV": -7.1, "upper_mark_eV": -4.0}, "O 2p": {"electrons_per_atom": 4.8, "centre_eV": -4.46, "lower_mark_eV": -6.8, "upper_mark_eV": -2.9}}, "states_at_the_fermi_level_per_eV_per_atom": 0.24, "mean_states_per_eV_per_atom_in_ranges_from_the_fermi_level": {"−1.5 to 0 eV": 0.056, "−0.3 to 0 eV": 0.13, "0 to 0.3 eV": 0.23, "0 to 1.5 eV": 0.33}, "shares_at_the_fermi_level_percent": {"Cr 3d": 50, "O 2p": 42, "Sn 5p": 1, "Sn 5s": 1, "the rest": 6}, "states_at_the_fermi_level_per_eV_per_atom_of_its_element": {"Cr 3d": 0.73, "Sn 5s": 0.015, "Sn 5p": 0.035, "O 2p": 0.15}}, "ground_state": {"method": "r²SCAN+U", "program": "our DFT code", "energy_above_hull_meV_per_atom": 81, "magnetic_order": "ferromagnetic", "kind_of_order_is_decided_in_this_method": false}, "notes_on_the_results": {"notes": ["Within 1.5 eV of the Fermi level the density of states, per eV and atom and averaged over about 0.1 eV, is highest (0.58) at +0.60 eV. It stays above half of that from +0.43 to +0.72 eV. Unaveraged, it is under 0.002, as in a gap or a very light band, from about −2.48 to −0.53 eV.", "The remaining notes are on the crystal's structure and ground state.", "The magnetic order is undecided, since the lowest states are too close to rank with confidence.", "The electrons with a U may settle in several states, and this is the lowest that a search found in this cell.", "The ground state's Fermi level lies about 0.5 eV above a gap of about 1.9 eV, with 1 electron between them for every 12 atoms.", "The crystal comes out as a metal with its U, which suits insulators: a U favours moments, and an order of charges or orbitals that would open a gap can be missed."]}, "run_times": {"this_property": ["Our DFT code, r²SCAN+U single point with density of states (12 atoms, 320 k-points, 1,568-point k-mesh for the density of states, spin-polarised): 1.9 min on 16 vCPUs (Intel Xeon)."]}}